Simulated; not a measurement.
{"formula": "SrSnSe2", "space_group": "Pmc2_1", "property": "Mössbauer parameters", "of": {"nucleus": "119Sn"}, "method": {"name": "r²SCAN+rVV10", "program": "dft", "known_error": "In our tests its isomer shifts missed 27 measured ones by 0.12 mm/s on average, and its splittings were typically a quarter off, and too large for tin(II)."}, "notes": ["The parameters are for atoms at rest. Velocities are for the γ ray of 23.87 keV. The splitting has the sign of eQVzz, for the excited level's tabulated quadrupole moment Q of −132 mb (Stone, IAEA, INDC(NDS)-0833, 2021).", "The isomer shift is against CaSnO₃ or SnO₂, from the density at the nucleus by a straight line that is fitted to the measured shifts of 27 sites. How well it ranks similar crystals hasn't been tested.", "Spin–orbit coupling is left out, which can move the gradients at and beside Sn. In our tests it moved some heavy elements' by next to nothing, and Bi's in Bi₂Se₃ by over half."], "caution": "The crystal's structure or ground state is in some doubt; see the notes after the results.", "values": {"sites": {"Sn": {"isomer_shift_mm_per_s": 3.06, "quadrupole_splitting_mm_per_s": 1.51, "Vzz_1e21_V_per_m2": -18.1, "asymmetry": 0.12, "Vzz_axis": "at 21° to its shortest bond (to Se)"}}}, "structure": {"cell": {"a": 4.403, "b": 4.271, "c": 11.829}, "sites": [["Sr", "2a", 0, 0.2095, 0], ["Sn", "2b", 0.5, 0.3501, 0.2345], ["Se", "2a", 0, 0.241, 0.7266], ["Se", "2b", 0.5, 0.2902, 0.4545]], "relaxed_in": "r²SCAN+rVV10", "starting_structure": "a calculated one from the Open Quantum Materials Database"}, "ground_state": {"method": "r²SCAN+rVV10", "program": "dft", "energy_above_hull_meV_per_atom": 17, "magnetic_order": "none"}, "notes_on_the_results": {"notes": ["By Löwdin's projections, Sn's valence shell holds 1.66 s and 1.93 p electrons, of which the p orbital along the axis of Vzz holds 0.75 electrons, and the two across it 0.59 each on average. These counts move charge from anions to cations, so they compare only between sites with like neighbours, and to about 0.03 electron. In our tests an imbalance of under 0.2 electron followed the gradient poorly. In a few test crystals an s electron was worth about +3.6 mm/s of shift, and a p electron −0.4.", "The remaining notes are on the crystal's structure and ground state.", "At its size, the gap in r²SCAN+rVV10 is typically 20 to 40% too narrow, by our tests, and can be under half the real one."]}, "run_times": {"this_property": ["r²SCAN+rVV10 single point with electric field gradients (8 atoms, 196 k-points): 41 s on 4 vCPUs (Intel Xeon).", "r²SCAN+rVV10 single point (8 atoms, 196 k-points): 56 s on 4 vCPUs (Intel Xeon).", "Together these used 6.5 vCPU-minutes."]}}